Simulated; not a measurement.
{"formula": "Na3Li2AgCl6", "space_group": "C2/m", "property": "relaxed structure and formation energy", "method": {"name": "r²SCAN", "program": "dft", "known_error": "On oxides and halides in our tests, it missed measured formation enthalpies by 0.07 eV per atom and volumes by 1% on average. Its competing phases and elements may have used any of our builds. Put on one zero, their energies agreed within 0.13 meV per atom in nine of ten, but about one magnetic run in fifty ended in another state."}, "notes": ["A learned potential took the relaxation's first steps, and DFT finished it. No distortion of lower symmetry was looked for, except any that an order of spins or orbitals brings, so the crystal may be unstable against one.", "The hull is built from a list of measured and predicted phases of these elements, in the same method. Most of those were relaxed by a learned potential and then loosely by DFT, which in a few left the potential's cell as it was.", "In our tests the cohesive energies of 22 transition metals missed by 0.4 eV per atom on average, and a compound carries its elements' errors in proportion.", "A label such as Na1 counts that element's sites, in the structure's order.", "The formation energy is relative to bcc Na, bcc Li, fcc Ag and Cl₂ molecules.", "Our list of phases has no other structure of this formula, so none was compared.", "r²SCAN puts Cu's and Ag's filled d levels too high, so such a compound's gap is typically 1 to 2 eV too narrow, and can close."], "structure": {"cell": {"a": 6.689, "b": 11.58, "c": 6.67, "beta": 109.63}, "sites": [["Na", "2a", 0, 0, 0], ["Na", "4g", 0, 0.3374, 0], ["Li", "4h", 0, 0.169, 0.5], ["Ag", "2d", 0, 0.5, 0.5], ["Cl", "4i", 0.2326, 0, 0.7374], ["Cl", "8j", 0.2521, 0.3267, 0.7359]], "relaxed_in": "r²SCAN", "before_relaxation": {"source": "a calculated one from the Alexandria database", "space_group": "C2/m", "cell": {"a": 6.808, "b": 11.647, "c": 6.776, "beta": 110.37}, "sites": [["Na", "2a", 0, 0, 0], ["Na", "4g", 0, 0.3377, 0], ["Li", "4h", 0, 0.1673, 0.5], ["Ag", "2d", 0, 0.5, 0.5], ["Cl", "4i", 0.2275, 0, 0.7381], ["Cl", "8j", 0.2486, 0.3267, 0.7336]]}}, "values": {"formation_energy_eV_per_atom": -1.829, "energy_above_hull_meV_per_atom": 17, "cohesive_energy_eV_per_atom": 3.25, "band_gap_eV": 4.07, "gap_is_direct": false, "least_direct_gap_eV": 4.16, "density_g_per_cm3": 2.75, "volume_Å3_per_atom": 20.27, "magnetic_order": "none", "dimensions_of_bonding": 3, "is_polar": false, "nearest_neighbours_Å": {"Li–Cl": 2.62, "Na–Cl": 2.71, "Ag–Cl": 2.75}, "neighbours": {"Na1": "6 Cl (2 at 2.71 and 4 at 2.81 Å) [NaCl₆ octahedron, angles 87 to 93°]", "Na2": "6 Cl (2 at 2.74, 2 at 2.78 and 2 at 2.82 Å) [NaCl₆ octahedron, angles 86 to 95°]", "Li": "6 Cl (2 at 2.62, 2 at 2.64 and 2 at 2.67 Å) [LiCl₆ octahedron, angles 85 to 92°]", "Ag": "6 Cl (4 at 2.75 and 2 at 2.76 Å) [AgCl₆ octahedron, angles 86 to 94°]", "Cl1": "2 Li at 2.67 Å, 3 Na (1 at 2.71 and 2 at 2.78 Å) and 1 Ag at 2.76 Å", "Cl2": "2 Li at 2.62 and 2.64 Å, 3 Na (1 at 2.74, 1 at 2.81 and 1 at 2.82 Å) and 1 Ag at 2.75 Å"}, "shortest_distances_of_other_pairs_Å": {"Na–Na": 3.77, "Na–Ag": 3.83, "Li–Ag": 3.83, "Li–Li": 3.83, "Na–Li": 3.85}, "lowest_mixture_of_other_formulas": [{"formula": "NaCl", "space_group": "Fm-3m", "share_of_atoms": 0.5, "formation_energy_eV_per_atom": -2.098, "structure_is_from": "the Materials Project"}, {"formula": "LiCl", "space_group": "Fm-3m", "share_of_atoms": 0.333, "formation_energy_eV_per_atom": -2.071, "structure_is_from": "the Materials Project"}, {"formula": "AgCl", "space_group": "Fm-3m", "share_of_atoms": 0.167, "formation_energy_eV_per_atom": -0.642, "structure_is_from": "the Materials Project"}], "energy_above_that_mixture_meV_per_atom": 17}, "notes_on_the_results": {"notes": ["Through its 6 Cl, each Na shares edges with 6 Na, 4 Li and 2 Ag, and corners with 4 Li and 2 Ag. Through its 6 Cl, Li shares edges with 6 Na, 3 Li and 3 Ag, and corners with 6 Na. Through its 6 Cl, Ag shares edges with 6 Na and 6 Li, and corners with 6 Na.", "No moments survive from a start with parallel spins.", "The band gap is indirect, from the zone-boundary point k = (0, 1, 0) to Γ. The least direct gap lies at Γ. Here k is in the reciprocal axes of the conventional cell."]}, "run_times": {"relaxation_and_ground_state": ["The learned potential PET-MAD, first guess at the structure, which DFT may not use (12 atoms): 11 s on 4 vCPUs (Intel Xeon).", "r²SCAN single point, 2 runs (12 atoms): 22 s (36 k-points, spin-polarised) and 37 s (180 k-points) on 4 vCPUs (Intel Xeon).", "r²SCAN relaxation (12 atoms, 36 k-points, 4 steps): 14 s on 4 vCPUs (Intel Xeon).", "r²SCAN single point with band energies, 2 runs (12 atoms, 36 k-points): 9 s (bands at 10 k-points) and 16 s (bands at 68 k-points) on 4 vCPUs (Intel Xeon).", "Together these used 7.3 vCPU-minutes."]}}